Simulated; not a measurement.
{"formula": "Pt5Ge", "space_group": "C2/m", "property": "relaxed structure and formation energy", "method": {"name": "r²SCAN", "program": "our DFT code", "known_error": "On alloys and other crystals with few anions or none in our tests, it missed measured formation enthalpies by 0.05 eV per atom and volumes by 1.5% on average. Its competing phases and elements may have used one too. Put on one zero, their energies agreed within 0.13 meV per atom in nine of ten, but about one magnetic run in fifty ended in another state."}, "notes": ["A learned potential took the relaxation's first steps, and DFT finished it. No distortion of lower symmetry was looked for, except any that an order of spins or orbitals brings, so the crystal may be unstable against one.", "The values with spin–orbit coupling rest on a further run, with no atom moved. All the others leave it out. In our tests on six compounds, our DFT code and VASP differed by 0.01 eV per atom on average in the coupling's effect on the formation energy.", "The hull is built from a list of measured and predicted phases of these elements, in the same method. Most of those were relaxed by a learned potential and then loosely by DFT, which in a few left the potential's cell as it was.", "In our tests the cohesive energies of 22 transition metals missed by 0.4 eV per atom on average, and a compound carries its elements' errors in proportion.", "The states at the Fermi level are averaged over about 0.1 eV.", "A label such as Pt1 counts that element's sites, in the structure's order.", "The formation energy is relative to fcc Pt and diamond Ge.", "Our list of phases has no other structure of this formula, so none was compared."], "structure": {"cell": {"a": 5.582, "b": 7.629, "c": 8.688, "beta": 96.25}, "sites": [["Pt", "4g", 0, 0.1858, 0], ["Pt", "4i", 0.2554, 0, 0.5081], ["Pt", "4i", 0.3475, 0, 0.8542], ["Pt", "8j", 0.0313, 0.2409, 0.6743], ["Ge", "4i", 0.2259, 0, 0.2059]], "relaxed_in": "r²SCAN", "before_relaxation": {"source": "a calculated one, made by putting other elements into a structure from the Materials Project or the Crystallography Open Database and relaxing it with the learned potential PET-OMat", "space_group": "C2/m", "cell": {"a": 5.628, "b": 7.826, "c": 8.583, "beta": 96.71}, "sites": [["Pt", "4g", 0, 0.1874, 0], ["Pt", "4i", 0.2546, 0, 0.5091], ["Pt", "4i", 0.3462, 0, 0.854], ["Pt", "8j", 0.0298, 0.2419, 0.6736], ["Ge", "4i", 0.2272, 0, 0.205]]}}, "values": {"formation_energy_eV_per_atom": -0.198, "energy_above_hull_meV_per_atom": 16, "cohesive_energy_eV_per_atom": 5.58, "band_gap_eV": 0.0, "states_at_fermi_level_per_eV_per_atom": 0.67, "unenhanced_sommerfeld_coefficient_mJ_per_K2_per_mol_of_atoms": 1.57, "density_g_per_cm3": 18.93, "volume_Å3_per_atom": 15.32, "magnetic_order": "none", "formation_energy_with_spin_orbit_eV_per_atom": -0.172, "band_gap_with_spin_orbit_eV": 0.0, "states_at_fermi_level_with_spin_orbit_per_eV_per_atom": 0.62, "dimensions_of_bonding": 3, "is_polar": false, "nearest_neighbours_Å": {"Pt–Ge": 2.49}, "neighbours": {"Pt1": "2 Ge at 2.51 Å (111° apart) and 9 Pt at 2.80 to 2.96 Å", "Pt2": "1 Ge at 2.61 Å and 11 Pt at 2.72 to 3.00 Å [cuboctahedron]", "Pt3": "1 Ge at 2.49 Å and 10 Pt at 2.78 to 3.00 Å", "Pt4": "2 Ge at 2.55 and 2.62 Å and 10 Pt at 2.72 to 3.01 Å [cuboctahedron]", "Ge": "8 Pt at 2.49 to 2.62 Å"}, "lowest_mixture_of_other_formulas": [{"formula": "Pt2Ge", "space_group": "I4/mmm", "share_of_atoms": 0.5, "formation_energy_eV_per_atom": -0.428, "structure_is_by_analogy": true}, {"formula": "Pt", "share_of_atoms": 0.5}], "energy_above_that_mixture_meV_per_atom": 16}, "notes_on_the_results": {"notes": ["The relaxed crystal is itself among the listed phases, one built by analogy with a form of Pd₅Ge.", "No lower state came from starting with parallel or opposed spins."]}, "run_times": {"relaxation_and_ground_state": ["The learned potential PET-MAD, first guess at the structure, which DFT may not use (12 atoms): 15 s on 4 vCPUs (Intel Xeon).", "Our DFT code, r²SCAN single point, 2 runs (12 atoms): 15 s (48 k-points, spin-polarised) and 15 s (180 k-points, light settings) on 4 vCPUs (AMD EPYC).", "Our DFT code, r²SCAN single point, 10 runs (12 atoms): from 11 s to 23 s (both of those: 180 k-points, spin-polarised, light settings) on 16 vCPUs (AMD EPYC), summing to 2.6 min.", "Our DFT code, r²SCAN relaxation, 2 runs (12 atoms): 21 s (240 k-points, 7 steps) and 31 s (486 k-points, 5 steps) on 16 vCPUs (AMD EPYC).", "Our DFT code, r²SCAN single point with band energies (12 atoms, 252 k-points, bands at 320 k-points): 20 s on 16 vCPUs (AMD EPYC).", "Our DFT code, r²SCAN single point with density of states (12 atoms, 108 k-points, 864-point k-mesh for the density of states): 14 s on 16 vCPUs (AMD EPYC).", "Our DFT code, r²SCAN+SOC single point with density of states (12 atoms, 108 k-points, 864-point k-mesh for the density of states): 52 s on 16 vCPUs (AMD EPYC).", "Together these used 82 vCPU-minutes."]}}